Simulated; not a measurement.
{"formula": "Y2Ru2Zn2C", "space_group": "C2/m", "property": "optical response and colour of a metal", "method": {"name": "r²SCAN", "program": "dft", "known_error": "In our tests on 21 metals, its reflectance near 633 nm missed the measured one by 4 percentage points in the median, but by 19 to 28 in copper, TiN and AuAl₂, and in an earlier test by 38 in VN."}, "notes": ["The spectrum is that of independent particles, without local fields or spin–orbit coupling. The free electrons' damping isn't calculated, but taken as 0.1 eV. The transitions between bands are smeared by 0.1 eV, and their lifetimes, which would smooth peaks and dips, are left out.", "A reflectance is a flat surface's at normal incidence, and the colour is that of its mirror reflection in daylight. They and ε are means over polarisations. The film is free-standing and has that mean ε, and the sunlight is AM1.5G. The sphere is far smaller than the wavelength, and a value for a range is a mean over photon energy.", "The lowest plasmon is taken as the first energy at which ε₁ rises through zero with an ε₂ under 2, or under 5 if that zero is sharp. The strongest peak of energy loss can lie far higher. Over 8 eV ε₁ often grazes zero, so the plasmon can be many eV wide, and another zero could have counted. Its energy hasn't been tested against measurement."], "structure": {"cell": {"a": 10.753, "b": 3.804, "c": 7.166, "beta": 124.4}, "sites": [["Y", "4i", 0.4321, 0, 0.7123], ["Ru", "4i", 0.1956, 0, 0.0694], ["Zn", "4i", 0.1355, 0, 0.6666], ["C", "2a", 0, 0, 0]], "relaxed_in": "r²SCAN", "starting_structure": "a calculated one from the Alexandria database"}, "values": {"unscreened_plasma_energy_of_free_electrons_eV": 3.7, "least_unscreened_plasma_energy_over_polarisations_eV": 2.8, "polarisation_of_plasmon_and_onset": "in the direction in which the crystal conducts best", "lowest_plasmon_eV": 14.42, "interband_onset_eV": null, "reflectance_percent": {"450 nm": 54, "550 nm": 54, "633 nm": 51, "650 nm": 51}, "permittivity_at_633_nm": {"ε1": 3.8, "ε2": 20}, "interband_ε2": {"0.5 eV": 46, "0.75 eV": 39, "1 eV": 34, "1.25 eV": 28, "1.5 eV": 22, "2 eV": 20, "3 eV": 13, "5 eV": 6.6}, "colour_CIELAB": {"L*": 78, "a*": -1, "b*": 0, "C*": 1}, "sunlight_absorbed_by_an_opaque_piece_percent": 43, "daylight_through_a_10_nm_film_percent": 22, "width_of_hyperbolic_range_eV": 0.0, "absorption_of_a_small_sphere_in_water_um2_per_um3": {"400 to 700 nm": 16, "700 to 1350 nm": 6.0}, "mean_interband_ε2_from_800_to_2500_nm": 33}, "ground_state": {"method": "r²SCAN", "program": "dft", "energy_above_hull_meV_per_atom": 0, "magnetic_order": "none"}, "notes_on_the_results": {"notes": ["The free electrons' plasma energy is 3.70 eV (4.6 along b, 3.5 at 6° from c and 2.8 nearly perpendicular to the bc plane). The plasmon is given for light polarised in the direction in which the crystal conducts best. That polarisation's ε₁ first rises through zero at 3.69 eV, but with an ε₂ of 5.8 that is too damped to count as a plasmon. The lowest zero that is sharp, or has little loss, is the plasmon at 14.42 eV.", "For light polarised in the direction in which the crystal conducts best, the ε₂ of the transitions between bands is already over 1 at 0.3 eV, the lowest energy that is looked at, so no onset is given. A clear window, in which it stays under 1 just above the plasmon, is looked for only where the plasmon lies under 5 eV.", "At 633 nm, by axis, ε is −0.67 + 18i along b, 1.2 + 16i at 18° from c and 11 + 26i at 52° from a. Depending on the polarisation, the reflectance runs from 47 to 54%, a contrast of 8 points by the unrounded values.", "The absorption of a small sphere of it in water has no strong, clear peak between 0.5 and 5 eV, but rises to 61 μm² per μm³ by 5 eV. The sphere's plasmon needs ε₁ near −3.5 and a small ε₂.", "From 0.36 eV to 2.63 eV, ε₁ is negative for one polarisation and positive for another, and that is the widest of several such stretches. But to count as hyperbolic it has to be larger in size than ε₂ in both, and no such range is 0.05 eV wide. Within that stretch it comes nearest at 0.56 eV, where ε is −46 + 48i along b and 23 + 53i nearly perpendicular to the bc plane."]}, "run_times": {"this_property": ["r²SCAN single point with independent-particle optics (7 atoms, 480 k-points, 57 empty bands): 39 min on 4 vCPUs (AMD EPYC)."]}}